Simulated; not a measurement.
{"film": "amorphous InGaZnO₄ of low density (5.53 g/cm³)", "defect": "one added H", "method": "Plane-wave PAW DFT in VASP 6.6.1, with the potentials In_d, Ga_d_GW, Zn, O and H, at 450 eV, in a periodic amorphous cell of about 72 metal atoms, made self-consistent at the one k-point (¼, ¼, ¼). Each run begins with a rough one in PBEsol, which in a charged cell gives a BRMIX warning, as it starts from neutral atoms. Every run is a single point at a structure that r²SCAN relaxed in our DFT code, in a cell that a learned potential had quenched. A defect's structure is a minimum from a search about one site. It needn't be the lowest there, nor its charge the stable one. The cell has one defect for about 100 O, and a uniform background cancels any charge. Its O are matched to the perfect film's by the least movement, which also names any vacant site, and a distance from the defect is from the nearest of that site and its H. r²SCAN and LAK are meta-GGAs, and HSE06 is a screened hybrid. A quadrupole coupling, as NMR sees it, is C_Q = eQV_zz/h, where V_zz is the largest principal value in size of the electric field gradient at the nucleus, with the atoms at rest and no spin. η is that tensor's asymmetry, from 0 to 1, and near 1 the sign of C_Q means little. Q is 2.85783 for ²H, −25.58 for ¹⁷O, 772 for ¹¹⁵In, 107 for ⁷¹Ga and 122 for ⁶⁷Zn, in mb (Pyykkö, Mol. Phys. 116, 1328, 2018), the last good to 8%. The cores are frozen, so their polarisation is left out. The atoms described are any H, any hydroxyl's O, the nearest metal to any H on metal and, where electrons are trapped, the nearby metal or pair of metals whose spheres gain most s electrons in r²SCAN. Beside an H, those must also match the metals that hold the electrons in our DFT code. If that leaves no O or no metal, the most changed one is added, which is that within 4 Å whose 1s level the defect moves most, up or down. In, Ga and Zn count as bonded to O within 2.65, 2.35 and 2.5 Å, and to H within 2.45, 2.2 and 2.25, and H to O within 1.3. Sites with no such form, which can be most of them, give no value. Two sites that lead to one form count once, and a quantity is over those that have it in all its methods.", "film's_making": "The film is modelled by 8 cubic, periodic and stoichiometric cells of 168 atoms, with no surface and no hydrogen of their own. A learned potential cooled each from a melt, at 10 K/ps from 1,900 to 700 K, in a swollen box that it then released, which left it less dense, with wider voids. r²SCAN relaxed the cells to zero pressure, though a cube keeps a shear stress of about 1 GPa, and aged them: it put a vacancy (neutral, and +2) or a proton at each O, or a hydride beside each metal atom, relaxed, undid that and relaxed again, and kept any form that was over 0.04 eV lower with no O–O or metal–metal bond. A wider search can still find lower ones. A sputtered or ALD film isn't made so, and its structure may differ.", "known_errors": "Against PySCF's r²SCAN with all electrons in 11 small molecules, the gradients at In, Ga and Zn were on average 10 to 12% too small with the usual potentials, and 2 to 4% with semicore ones, which free the next s and p shells. With either they were about 4% too small at O, and 3% too large at H. In four cells of amorphous InGaZnO₄, semicore potentials raised In's by 10%, Ga's by 9% and Zn's by 4%. No value here is corrected for that. In five defects' cells with the usual potentials, a cutoff of 600 eV or four k-points moved an element's in r²SCAN by under 1% on average. No larger cell was tried, and no second code has repeated a film.", "lab_check": "Against seven measured couplings of Zn, Ga and O in crystalline oxides and hydroxides, r²SCAN's median miss was 20%, which misses our bar of 15%, LAK's 20% and HSE06's 18%. r²SCAN's were 20 to 26% too small at three Ga, 43% at the one Zn, and up to 17% too large at three O. With semicore potentials, which we tried afterwards, its median miss was 18%. We found none at In or H, or in a film.", "summary_of": "Quadrupole couplings", "density_g/cm³": 5.53, "cells": 8, "the size of ²H's C_Q at a hydroxyl's H at charge +1, in MHz": {"values": 37, "how_many_of_those_are_of_a_form_that": {"leaves a lasting rearrangement of the film": 11, "relaxes to another structure in HSE06": 1, "lies over another that a wider search found at its site": 5}, "mean": {"r²SCAN": 0.253, "LAK": 0.252, "HSE06": 0.254}, "standard_deviation": {"r²SCAN": 0.046, "LAK": 0.048, "HSE06": 0.047}, "least": {"r²SCAN": 0.126, "LAK": 0.121, "HSE06": 0.125}, "most": {"r²SCAN": 0.309, "LAK": 0.309, "HSE06": 0.31}, "mean_by_the_atom's_neighbours,_or_for_a_hydroxyl's_H_by_its_O's": {"GaZn2 (7 values)": {"r²SCAN": 0.259, "LAK": 0.259, "HSE06": 0.26}, "In2 (6 values)": {"r²SCAN": 0.27, "LAK": 0.27, "HSE06": 0.271}, "In2Zn (5 values)": {"r²SCAN": 0.246, "LAK": 0.245, "HSE06": 0.247}, "In3 (3 values)": {"r²SCAN": 0.255, "LAK": 0.254, "HSE06": 0.256}, "InGa (4 values)": {"r²SCAN": 0.235, "LAK": 0.234}}}, "the size of ²H's C_Q at a hydroxyl's H at charge −1 (with two electrons trapped on metals), in MHz": {"values": 32, "how_many_of_those_are_of_a_form_that": {"is shallow in r²SCAN, and may ionise in a larger cell": 10, "leaves a lasting rearrangement of the film": 21, "is of a sort that in HSE06 is almost never as stable as charge +1, except in Ga-rich films with no In": 32, "relaxes to another structure in HSE06": 2, "lies over another that a wider search found at its site": 4}, "mean": {"r²SCAN": 0.248, "LAK": 0.247, "HSE06": 0.249}, "standard_deviation": {"r²SCAN": 0.044, "LAK": 0.046, "HSE06": 0.045}, "least": {"r²SCAN": 0.149, "LAK": 0.145, "HSE06": 0.148}, "most": {"r²SCAN": 0.308, "LAK": 0.309, "HSE06": 0.31}, "mean_by_the_atom's_neighbours,_or_for_a_hydroxyl's_H_by_its_O's": {"GaZn (5 values)": {"r²SCAN": 0.268, "LAK": 0.267, "HSE06": 0.269}, "In2 (3 values)": {"r²SCAN": 0.267, "LAK": 0.266, "HSE06": 0.268}, "In3 (3 values)": {"r²SCAN": 0.257, "LAK": 0.256, "HSE06": 0.259}, "InGa (4 values)": {"r²SCAN": 0.217, "LAK": 0.216, "HSE06": 0.218}, "InGaZn (3 values)": {"r²SCAN": 0.256, "LAK": 0.256, "HSE06": 0.258}, "InZn (3 values)": {"r²SCAN": 0.264, "LAK": 0.264, "HSE06": 0.266}}}, "the size of ²H's C_Q at an H on metal at charge −1, in MHz": {"values": 32, "how_many_of_those_are_of_a_form_that": {"is of a sort that usually isn't the lowest at this charge": 32, "leaves a lasting rearrangement of the film": 8, "lies over another that a wider search found at its site": 1}, "mean": {"r²SCAN": 0.058, "LAK": 0.06, "HSE06": 0.059}, "standard_deviation": {"r²SCAN": 0.017, "LAK": 0.017, "HSE06": 0.017}, "least": {"r²SCAN": 0.028, "LAK": 0.03, "HSE06": 0.029}, "most": {"r²SCAN": 0.086, "LAK": 0.09, "HSE06": 0.087}, "mean_by_the_atom's_neighbours,_or_for_a_hydroxyl's_H_by_its_O's": {"Ga (4 values)": {"r²SCAN": 0.082, "LAK": 0.086, "HSE06": 0.082}, "GaZn (3 values)": {"r²SCAN": 0.069, "LAK": 0.071, "HSE06": 0.071}, "In2 (6 values)": {"r²SCAN": 0.042, "LAK": 0.044, "HSE06": 0.043}, "InZn (6 values)": {"r²SCAN": 0.054, "LAK": 0.056, "HSE06": 0.056}, "Zn2 (5 values)": {"r²SCAN": 0.058, "LAK": 0.06, "HSE06": 0.059}}}, "the size of ¹¹⁵In's C_Q at a metal with a share of the trapped electrons at charge −1 (with two electrons trapped on metals), in MHz": {"values": 38, "how_many_of_those_are_of_a_form_that": {"is shallow in r²SCAN, and may ionise in a larger cell": 9, "leaves a lasting rearrangement of the film": 27, "is of a sort that in HSE06 is almost never as stable as charge +1, except in Ga-rich films with no In": 38, "relaxes to another structure in HSE06": 4, "lies over another that a wider search found at its site": 4}, "mean": {"r²SCAN": 267, "LAK": 274, "HSE06": 284}, "standard_deviation": {"r²SCAN": 99, "LAK": 98, "HSE06": 103}, "least": {"r²SCAN": 110, "LAK": 112, "HSE06": 117}, "most": {"r²SCAN": 572, "LAK": 575, "HSE06": 598}, "mean_by_the_atom's_neighbours,_or_for_a_hydroxyl's_H_by_its_O's": {"3 O (10 values)": {"r²SCAN": 307, "LAK": 313, "HSE06": 326}, "4 O (22 values)": {"r²SCAN": 250, "LAK": 258, "HSE06": 266}, "5 O (5 values)": {"r²SCAN": 199, "LAK": 206, "HSE06": 213}}}, "the size of ¹¹⁵In's C_Q at the most changed metal within 4 Å at charge +1, in MHz": {"values": 12, "how_many_of_those_are_of_a_form_that": {"leaves a lasting rearrangement of the film": 5, "lies over another that a wider search found at its site": 1}, "mean": {"r²SCAN": 249, "LAK": 246, "HSE06": 263}, "standard_deviation": {"r²SCAN": 47, "LAK": 47, "HSE06": 50}, "least": {"r²SCAN": 163, "LAK": 159, "HSE06": 173}, "most": {"r²SCAN": 328, "LAK": 326, "HSE06": 346}, "mean_by_the_atom's_neighbours,_or_for_a_hydroxyl's_H_by_its_O's": {"5 O (8 values)": {"r²SCAN": 264, "LAK": 260, "HSE06": 279}, "6 O (4 values)": {"r²SCAN": 220, "LAK": 218, "HSE06": 232}}}, "the size of ¹¹⁵In's C_Q at the nearest metal to an H on metal at charge −1, in MHz": {"values": 9, "how_many_of_those_are_of_a_form_that": {"is of a sort that usually isn't the lowest at this charge": 9, "leaves a lasting rearrangement of the film": 2}, "mean": {"r²SCAN": 229, "LAK": 227, "HSE06": 241}, "standard_deviation": {"r²SCAN": 159, "LAK": 155, "HSE06": 166}, "least": {"r²SCAN": 108, "LAK": 106, "HSE06": 113}, "most": {"r²SCAN": 508, "LAK": 501, "HSE06": 535}, "mean_by_the_atom's_neighbours,_or_for_a_hydroxyl's_H_by_its_O's": {"4 O and 1 H (5 values)": {"r²SCAN": 294, "LAK": 289, "HSE06": 309}, "5 O and 1 H (4 values)": {"r²SCAN": 149, "LAK": 150, "HSE06": 156}}}, "the size of ¹⁷O's C_Q at a hydroxyl's O at charge +1, in MHz": {"values": 37, "how_many_of_those_are_of_a_form_that": {"leaves a lasting rearrangement of the film": 11, "relaxes to another structure in HSE06": 1, "lies over another that a wider search found at its site": 5}, "mean": {"r²SCAN": 5.99, "LAK": 6.15, "HSE06": 6.04}, "standard_deviation": {"r²SCAN": 0.94, "LAK": 0.91, "HSE06": 0.95}, "least": {"r²SCAN": 3.21, "LAK": 3.49, "HSE06": 3.24}, "most": {"r²SCAN": 7.44, "LAK": 7.7, "HSE06": 7.48}, "mean_by_the_atom's_neighbours,_or_for_a_hydroxyl's_H_by_its_O's": {"GaZn2 (7 values)": {"r²SCAN": 6.02, "LAK": 6.28, "HSE06": 6.04}, "In2 (6 values)": {"r²SCAN": 6.44, "LAK": 6.49, "HSE06": 6.51}, "In2Zn (5 values)": {"r²SCAN": 5.2, "HSE06": 5.2}, "In3 (3 values)": {"r²SCAN": 5.46, "LAK": 5.76, "HSE06": 5.45}, "InGa (4 values)": {"r²SCAN": 6.64, "LAK": 6.51, "HSE06": 6.78}}}, "the size of ¹⁷O's C_Q at a hydroxyl's O at charge −1 (with two electrons trapped on metals), in MHz": {"values": 32, "how_many_of_those_are_of_a_form_that": {"is shallow in r²SCAN, and may ionise in a larger cell": 10, "leaves a lasting rearrangement of the film": 21, "is of a sort that in HSE06 is almost never as stable as charge +1, except in Ga-rich films with no In": 32, "relaxes to another structure in HSE06": 2, "lies over another that a wider search found at its site": 4}, "mean": {"r²SCAN": 5.86, "LAK": 6.02, "HSE06": 5.93}, "standard_deviation": {"r²SCAN": 0.89, "LAK": 0.81, "HSE06": 0.9}, "least": {"r²SCAN": 3.75, "LAK": 3.9, "HSE06": 3.87}, "most": {"r²SCAN": 7.18, "LAK": 7.09, "HSE06": 7.38}, "mean_by_the_atom's_neighbours,_or_for_a_hydroxyl's_H_by_its_O's": {"GaZn (5 values)": {"r²SCAN": 6.59, "LAK": 6.6, "HSE06": 6.66}, "In2 (3 values)": {"r²SCAN": 5.86, "LAK": 6.15, "HSE06": 5.9}, "In3 (3 values)": {"r²SCAN": 5.34, "LAK": 5.66, "HSE06": 5.33}, "InGa (4 values)": {"r²SCAN": 6.32, "LAK": 6.26, "HSE06": 6.46}, "InGaZn (3 values)": {"r²SCAN": 5.45, "LAK": 5.79, "HSE06": 5.45}, "InZn (3 values)": {"r²SCAN": 5.75, "LAK": 6.02, "HSE06": 5.83}}}, "the size of ¹⁷O's C_Q at the most changed O within 4 Å at charge −1, in MHz": {"values": 32, "how_many_of_those_are_of_a_form_that": {"is of a sort that usually isn't the lowest at this charge": 32, "leaves a lasting rearrangement of the film": 8, "lies over another that a wider search found at its site": 1}, "mean": {"r²SCAN": 3.67, "LAK": 3.44, "HSE06": 3.83}, "standard_deviation": {"r²SCAN": 1.41, "LAK": 1.3, "HSE06": 1.47}, "least": {"r²SCAN": 0.56, "LAK": 0.52, "HSE06": 0.61}, "most": {"r²SCAN": 6.37, "LAK": 5.91, "HSE06": 6.62}, "mean_by_the_atom's_neighbours,_or_for_a_hydroxyl's_H_by_its_O's": {"GaZn2 (3 values)": {"r²SCAN": 4.62, "LAK": 4.4, "HSE06": 4.75}, "In2Ga (4 values)": {"r²SCAN": 4.91, "LAK": 4.56, "HSE06": 5.12}, "In2GaZn (4 values)": {"r²SCAN": 2.87, "LAK": 2.75, "HSE06": 2.95}}}, "the size of ⁶⁷Zn's C_Q at a metal with a share of the trapped electrons at charge −1 (with two electrons trapped on metals), in MHz": {"values": 8, "how_many_of_those_are_of_a_form_that": {"is shallow in r²SCAN, and may ionise in a larger cell": 6, "is of a sort that in HSE06 is almost never as stable as charge +1, except in Ga-rich films with no In": 8, "leaves a lasting rearrangement of the film": 4}, "mean": {"r²SCAN": 24.4, "LAK": 25.0, "HSE06": 25.5}, "standard_deviation": {"r²SCAN": 4.9, "LAK": 5.2, "HSE06": 5.5}, "least": {"r²SCAN": 19.3, "LAK": 18.8, "HSE06": 18.4}, "most": {"r²SCAN": 30.7, "LAK": 31.8, "HSE06": 32.4}}, "the size of ⁶⁷Zn's C_Q at the most changed metal within 4 Å at charge +1, in MHz": {"values": 13, "how_many_of_those_are_of_a_form_that": {"leaves a lasting rearrangement of the film": 3, "relaxes to another structure in HSE06": 1, "lies over another that a wider search found at its site": 3}, "mean": {"r²SCAN": 27.3, "LAK": 27.7, "HSE06": 28.0}, "standard_deviation": {"r²SCAN": 11.5, "LAK": 11.7, "HSE06": 11.7}, "least": {"r²SCAN": 10.7, "LAK": 10.9, "HSE06": 10.9}, "most": {"r²SCAN": 55.6, "LAK": 56.7, "HSE06": 56.2}}, "the size of ⁶⁷Zn's C_Q at the nearest metal to an H on metal at charge −1, in MHz": {"values": 15, "how_many_of_those_are_of_a_form_that": {"is of a sort that usually isn't the lowest at this charge": 15, "leaves a lasting rearrangement of the film": 1}, "mean": {"r²SCAN": 21.1, "LAK": 21.5, "HSE06": 21.9}, "standard_deviation": {"r²SCAN": 8.8, "LAK": 8.8, "HSE06": 9.0}, "least": {"r²SCAN": 10.8, "LAK": 10.8, "HSE06": 11.1}, "most": {"r²SCAN": 38.1, "LAK": 38.6, "HSE06": 38.8}, "mean_by_the_atom's_neighbours,_or_for_a_hydroxyl's_H_by_its_O's": {"3 O and 1 H (8 values)": {"r²SCAN": 22.8, "LAK": 23.0, "HSE06": 23.5}, "4 O and 1 H (6 values)": {"r²SCAN": 20.0, "LAK": 20.5, "HSE06": 20.8}}}, "the size of ⁷¹Ga's C_Q at a metal with a share of the trapped electrons at charge −1 (with two electrons trapped on metals), in MHz": {"values": 7, "how_many_of_those_are_of_a_form_that": {"is shallow in r²SCAN, and may ionise in a larger cell": 1, "is of a sort that in HSE06 is almost never as stable as charge +1, except in Ga-rich films with no In": 7, "leaves a lasting rearrangement of the film": 4, "lies over another that a wider search found at its site": 1}, "mean": {"r²SCAN": 29.9, "LAK": 30.6, "HSE06": 31.0}, "standard_deviation": {"r²SCAN": 15.8, "LAK": 15.7, "HSE06": 16.1}, "least": {"r²SCAN": 14.7, "LAK": 15.6, "HSE06": 15.5}, "most": {"r²SCAN": 58.6, "LAK": 59.2, "HSE06": 60.4}}, "the size of ⁷¹Ga's C_Q at the most changed metal within 4 Å at charge +1, in MHz": {"values": 12, "how_many_of_those_are_of_a_form_that": {"leaves a lasting rearrangement of the film": 3, "lies over another that a wider search found at its site": 1}, "mean": {"r²SCAN": 18.5, "LAK": 18.5, "HSE06": 19.1}, "standard_deviation": {"r²SCAN": 5.1, "LAK": 5.2, "HSE06": 5.3}, "least": {"r²SCAN": 8.9, "LAK": 8.9, "HSE06": 9.2}, "most": {"r²SCAN": 29.0, "LAK": 29.3, "HSE06": 30.0}, "mean_by_the_atom's_neighbours,_or_for_a_hydroxyl's_H_by_its_O's": {"4 O (9 values)": {"r²SCAN": 17.5, "LAK": 17.5, "HSE06": 18.1}, "5 O (3 values)": {"r²SCAN": 21.5, "LAK": 21.7, "HSE06": 22.3}}}, "the size of ⁷¹Ga's C_Q at the nearest metal to an H on metal at charge −1, in MHz": {"values": 8, "how_many_of_those_are_of_a_form_that": {"leaves a lasting rearrangement of the film": 5, "is of a sort that usually isn't the lowest at this charge": 8, "lies over another that a wider search found at its site": 1}, "mean": {"r²SCAN": 22.6, "LAK": 22.6, "HSE06": 23.2}, "standard_deviation": {"r²SCAN": 9.5, "LAK": 9.6, "HSE06": 9.7}, "least": {"r²SCAN": 7.6, "LAK": 7.5, "HSE06": 7.9}, "most": {"r²SCAN": 34.0, "LAK": 34.0, "HSE06": 34.8}, "mean_by_the_atom's_neighbours,_or_for_a_hydroxyl's_H_by_its_O's": {"3 O and 1 H (4 values)": {"r²SCAN": 30.2, "LAK": 30.3, "HSE06": 31.0}, "4 O and 1 H (4 values)": {"r²SCAN": 14.9, "LAK": 14.9, "HSE06": 15.5}}}}